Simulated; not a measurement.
{"formula": "K2ScNpSe4", "space_group": "P2/m", "property": "effective masses", "method": {"name": "r²SCAN+rVV10 without spin–orbit coupling or phonons, as the bare bands' conductivity masses, averaged over each edge's carriers at 300 K", "program": "The DFT code and BoltzTraP2 26.3.1", "known_error": "We have no test on magnets or on f bands, whose masses depend strongly on the functional."}, "notes": ["A carrier's mass is the harmonic mean over directions.", "The distance to the next band is the least at one k-point, among the states within 0.1 eV of the edge.", "A density-of-states mass is that of one band with both spins which would hold as many carriers.", "The moments are held in their order, which a real crystal may have lost at 300 K. Another order, even of nearly the same energy, can halve or double a heavy mass.", "In reality an actinide's 5f bands are much changed by spin–orbit coupling and by correlation, which are left out, so the figures for any edge that is made of them are only a rough guide.", "Coordinates of k are in the reciprocal axes of the conventional cell.", "The remaining notes are on the crystal's structure and ground state.", "A partly filled 5f shell has several states in r²SCAN, and a calculation can end in one that is up to 0.1 eV per atom above the lowest, with another gap and another ranking of the magnetic orders.", "The ground state's moments on neptunium are the spins alone, without the orbital moments that spin–orbit coupling brings. The real moments on neptunium, and their order, may be quite different, or they may vanish.", "r²SCAN puts the filled 5f levels of neptunium too high and the empty ones too low, so the real gap may be much wider than r²SCAN's.", "r²SCAN+rVV10 can choose the wrong magnetic order, or give one to a crystal that really has none."], "caution": "Some of these results are doubtful; see the notes after them.", "structure": {"cell": {"a": 7.177, "b": 4.14, "c": 7.914, "beta": 107.53}, "sites": [["K", "1a", 0, 0, 0], ["K", "1e", 0.5, 0.5, 0], ["Sc", "1f", 0, 0.5, 0.5], ["Np", "1g", 0.5, 0, 0.5], ["Se", "2m", 0.2184, 0, 0.7011], ["Se", "2n", 0.2469, 0.5, 0.2917]], "relaxed_in": "r²SCAN+rVV10", "starting_structure": "a calculated one from the Alexandria database"}, "values": {"electron_mass_mₑ": 0.64, "electron_masses_by_direction_mₑ": {"along b": 0.44, "at 2° from a": 0.66, "at 2° from the normal to the ab plane": 1.2}, "electron_density_of_states_mass_mₑ": 0.61, "effective_density_of_conduction_states_at_300_K_per_cm3": 1.2e+19, "conduction_bottom_at": "zone-boundary point k = (0.5, 0.5, −0.5)", "distance_to_the_next_conduction_band_of_its_spin_eV": 0.06, "distance_to_the_conduction_bottom_of_the_other_spin_eV": 0.17, "hole_mass_mₑ": 0.74, "hole_masses_by_direction_mₑ": {"along b": 0.26, "at 2° from the normal to the bc plane": 5.8, "at 2° from c": 20}, "hole_density_of_states_mass_mₑ": 1.3, "effective_density_of_valence_states_at_300_K_per_cm3": 3.6e+19, "valence_top_at": "Γ", "distance_to_the_next_valence_band_of_its_spin_eV": 0.21, "distance_to_the_valence_top_of_the_other_spin_eV": 1.6}, "ground_state": {"method": "r²SCAN+rVV10", "program": "dft", "energy_above_hull_meV_per_atom": 21, "magnetic_order": "ferromagnetic", "kind_of_order_is_decided_in_this_method": false}, "notes_on_the_results": {"notes": ["The gap of these bands, 0.39 eV, is well under HSE06's, 1.25, so a light band's mass is probably too light.", "The remaining notes are on the crystal's structure and ground state.", "The magnetic order is undecided, since the lowest states are too close to rank with confidence.", "The gap depends on the order: in r²SCAN+rVV10 and on the same k-points, another state, with opposed spins and no net moment, has a gap that is 0.09 eV wider."]}, "run_times": {"this_property": ["r²SCAN+rVV10 single point with band energies, 5 runs (8 atoms, 240 k-points, spin-polarised): from 50 s (bands at 320 k-points) to 2.8 min (bands at 253 k-points) on 16 vCPUs, summing to 9.3 min.", "BoltzTraP2, band interpolation and Boltzmann transport (8 atoms, 6 bands, 579 irreducible k-points): 7 s on 4 vCPUs (AMD EPYC).", "Together these used 2.5 vCPU-hours."]}}